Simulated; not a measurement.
{"material": "amorphous Sb₃₃Ge₃₁Se₃₆", "nominal_atomic_percent": {"Ge": 31.0, "Sb": 33.0, "Se": 36.0}, "how_its_cells_were_made": "A learned potential (a NEP) cooled 6 melts of about 100 atoms (starting temperature 1200 K) at 0.7 K/ps, under 0.3 GPa, and another, PET-MAD, annealed them. VASP, in r²SCAN+rVV10 without spin, then relaxed each glass's atoms and volume at 0 K. The melts were cooled under a load, which was chosen to bring six trial glasses near their measured densities. So fast a quench leaves more disorder than a real glass has, and the composition may really crystallise or unmix.", "cell": "Number 6 of 6. One cell's values scatter about the glass's.", "atoms_in_the_cell": {"Ge": 32, "Sb": 34, "Se": 37}, "structure": {"method": "A learned potential's quench, last relaxed in r²SCAN+rVV10 by our DFT code.", "cubic_cell_side_angstrom": 14.314, "positions_angstrom": {"Ge": [[5.77, 12.19, 4.61], [3.18, 9.33, 5.45], [14.17, 9.94, 3.68], [4.83, 1.95, 0.49], [5.63, 6.84, 7.17], [14.15, 7.09, 1.55], [11.48, 2.15, 7.06], [3.74, 5.56, 12.45], [6.92, 10.36, 5.83], [0.2, 10.27, 0.33], [10.84, 3.82, 13.09], [11.52, 3.48, 2.3], [3.36, 5.62, 6.93], [4.37, 10.73, 8.78], [13.03, 6.83, 5.2], [7.96, 6.7, 8.33], [10.61, 0.26, 0.65], [3.85, 0.97, 4.46], [6.72, 7.6, 11.73], [0.58, 7.22, 11.6], [11.81, 4.63, 10.94], [12.07, 6.29, 9.14], [8.48, 1.52, 0.21], [4.92, 6.74, 3.22], [11.3, 13.95, 7.29], [8.03, 2.98, 8.1], [10.31, 6.99, 7.46], [5.94, 7.44, 14.27], [1.67, 3.49, 2.74], [5.1, 9.26, 6.97], [4.83, 4.43, 1.8], [11.66, 2.53, 9.55]], "Sb": [[9.77, 8.6, 13.61], [13.64, 4.48, 3.8], [12.28, 1.53, 13.32], [14.19, 5.23, 7.8], [1.24, 1.13, 1.58], [1.38, 12.14, 13.13], [10.99, 0.47, 3.33], [10.93, 11.94, 4.07], [4.37, 9.54, 11.18], [12.78, 10.53, 8.14], [1.85, 7.06, 8.78], [8.61, 12.03, 12.23], [10.54, 10.13, 11.21], [1.03, 9.33, 7.19], [2.58, 6.91, 4.56], [5.45, 1.85, 11.23], [6.1, 0.3, 5.78], [1.56, 10.08, 11.15], [10.74, 9.41, 6.46], [10.01, 0.77, 10.81], [7.96, 0.57, 3.53], [2.1, 13.6, 5.62], [6.75, 12.6, 2.14], [3.95, 13.87, 10.44], [10.66, 11.96, 14.26], [3.25, 11.54, 3.92], [4.16, 3.48, 9.12], [1.04, 3.29, 9.73], [5.17, 12.03, 12.34], [8.67, 10.98, 7.79], [1.84, 11.62, 8.72], [14.22, 0.23, 3.97], [14.0, 2.51, 5.86], [7.82, 8.7, 3.92]], "Se": [[13.06, 12.57, 6.39], [9.31, 2.73, 6.12], [7.93, 8.7, 9.72], [8.59, 4.68, 9.65], [12.97, 8.17, 10.28], [2.5, 5.03, 1.15], [8.9, 11.11, 2.56], [1.54, 9.01, 1.96], [5.28, 6.07, 10.47], [13.34, 8.34, 13.8], [12.42, 11.75, 12.31], [5.65, 12.75, 8.72], [8.62, 3.02, 12.66], [13.35, 11.61, 1.97], [6.67, 6.36, 4.96], [9.36, 13.0, 6.06], [3.88, 0.18, 2.19], [5.92, 3.44, 7.15], [3.61, 11.78, 0.07], [2.51, 1.73, 8.06], [3.31, 1.75, 12.84], [13.48, 2.83, 0.88], [6.55, 0.32, 13.91], [7.53, 10.06, 13.58], [3.61, 7.8, 13.66], [5.55, 9.14, 2.75], [11.0, 5.28, 0.66], [5.8, 4.91, 13.87], [10.8, 5.8, 5.45], [13.97, 4.78, 11.93], [3.14, 3.27, 4.64], [8.88, 6.53, 12.36], [7.77, 2.75, 2.16], [13.7, 1.28, 9.67], [12.42, 8.19, 3.13], [11.18, 13.09, 9.48], [7.93, 0.88, 9.24]]}}, "density": {"method": "The volume that VASP's r²SCAN+rVV10 gave after the learned potential's quench.", "known_error": "It was about 4% under the measured density in 32 chalcogenide glasses and films.", "g_per_cm3": 5.31}, "thermal_conductivity": {"method": "Calculated by the harmonic theory of Allen and Feldman, in r²SCAN+rVV10 without spin, by our plane-wave PAW DFT code. That relaxed the cell's atoms again at its volume, to 0.003 eV/Å, and found its force constants by perturbation theory, at 300 eV and Γ. They were interpolated to 4×4×4 wavevectors. The long-ranged forces of the Born charges are left out in this cell, where the filled and empty levels at that k-point, which may be a defect's, lie within 0.5 eV, and the levels there are smeared by 0.05 eV. A mode's diffusivity sums its couplings to the others by the heat flux, and we gave that sum's delta function a Gaussian's standard deviation of 0.37 meV, which is four spacings of the lower half of the modes. The modes have Bose–Einstein statistics, and the structure is frozen at every temperature. Anharmonicity, the long free paths of sound waves, any electrons' heat and a film's interfaces are left out.", "known_error": "It usually reads low, and it failed its check on changes. For about 35 chalcogenide glasses and films at room temperature, it gave a median of about 0.75 of the measured value, and 0.6 to 1.15 for eight in ten. Most bulk selenides read about 0.7, as did Ge₂Sb₂Te₅, the best-measured film, while one laboratory's films and two Te-rich glasses mostly read high. It followed the changes among bulk Ge–Ga–Se glasses, but among like tellurides it did worse than assuming none. Other temperatures are unchecked, and many such glasses soften or crystallise below 600 K.", "at_300_k_w_per_m_k": 0.169, "along_x_y_and_z_at_300_k_w_per_m_k": [0.173, 0.17, 0.163], "by_temperature_w_per_m_k": {"100 K": 0.154, "150 K": 0.163, "200 K": 0.166, "250 K": 0.168, "300 K": 0.169, "400 K": 0.17, "500 K": 0.17, "600 K": 0.17}}, "run_times": ["r²SCAN+rVV10 relaxation, perturbation theory and Allen–Feldman sums in our DFT code (103 atoms): 1,045 s on 16 vCPUs (AMD EPYC)."]}